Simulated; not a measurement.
{"formula": "Ag3SbSe2S2", "space_group": "C2", "property": "surface energy and band edges", "of": {"face": "(0 0 1)", "termination": "half a plane of Ag, with Se at 0.89 Å beneath it as cut"}, "method": {"name": "r²SCAN+rVV10 on a slab, with HSE06 for the band edges that are marked so", "program": "dft", "known_error": "In our tests on ten faces, ionisation energies were on average 0.4 eV off in HSE06 and 0.8 in r²SCAN, and up to 1.1 and 1.7 too low (MgO), and seven faces' affinities 0.3 and 0.4 eV off on average, and up to 0.9 and 1.2; the surface energy is untested."}, "notes": ["The cut leaves half of one plane on each side, and a face that ends in a whole plane can have very different values.", "The cut breaks 8.3 Ag–Se (2.57 to 2.65 Å), 2.8 Ag–Ag (3.14 Å) and 2.8 Ag–S (2.69 Å) bonds per nm², for the two new faces together.", "The slab is bare and stoichiometric. A learned potential (PET-OMat) chose its cut and starting positions, from which r²SCAN+rVV10 relaxed it, with its middle held. A reconstruction may have been missed.", "The values leave out spin–orbit coupling.", "The remaining notes are on the crystal's structure and ground state.", "r²SCAN+rVV10 puts Cu's and Ag's filled d levels too high, so such a compound's gap is typically 0.6 to 1.1 eV too narrow, and can close."], "caution": "Some of these results are doubtful; see the notes after them.", "structure": {"cell": {"a": 12.639, "b": 5.698, "c": 6.149, "beta": 118.61}, "sites": [["Ag", "2a", 0, 0, 0], ["Ag", "4c", 0.2191, 0.3434, 0.2694], ["Sb", "2b", 0, 0.4438, 0.5], ["Se", "4c", 0.1435, 0.169, 0.8354], ["S", "4c", 0.1099, 0.6717, 0.3511]], "relaxed_in": "r²SCAN+rVV10", "starting_structure": "a calculated one from the Open Quantum Materials Database", "slab": {"atoms": 64, "thickness_A": 21.6, "surface_cell": {"a": 5.7, "b": 12.64, "gamma": 90.0}}}, "values": {"surface_energy_J_per_m2": 0.39, "ionisation_energy_eV": 5.52, "electron_affinity_eV": 4.98, "ionisation_energy_hse06_eV": 5.84, "electron_affinity_hse06_eV": 4.76, "gap_at_face_eV": 0.54, "tensile_surface_stress_averaged_over_directions_N_per_m": -0.4, "outer_atoms_move_out_from_slab_middle_A": {"Ag": -1.04}}, "ground_state": {"method": "r²SCAN+rVV10", "program": "dft", "energy_above_hull_meV_per_atom": 42, "magnetic_order": "none"}, "notes_on_the_results": {"notes": ["Relaxing moves Ag atoms by up to 1.4 Å, so the values are of a face that has rearranged, and may no longer end as it was cut.", "The remaining notes are on the crystal's structure and ground state.", "The crystal's relaxation moved far from the starting structure."]}, "run_times": {"this_property": ["The learned potential PET-OMat, first guess at the structure, which DFT may not use (8 atoms): 17 s on 4 vCPUs (AMD EPYC).", "The learned potential PET-OMat, screening and relaxations of candidate slabs, 3 runs (at most 128 atoms): from 63 s (1 face) to 3.8 min (14 faces) on 16 vCPUs (AMD EPYC), summing to 6.0 min.", "r²SCAN+rVV10 relaxation in a fixed cell, 5 runs (cell with vacuum): from 49 s (24 atoms, 16 k-points, 8 steps) to 2.3 min (48 atoms, 8 k-points, 8 steps) on 16 vCPUs (AMD EPYC), summing to 8.1 min.", "r²SCAN+rVV10 single point, 8 runs: from 16 s (16 atoms, 105 k-points) to 97 s (64 atoms, 15 k-points, cell with vacuum) on 16 vCPUs (AMD EPYC), summing to 5.7 min.", "r²SCAN+rVV10 single point, 2 runs: 30 s (8 atoms, 175 k-points) and 36 s (24 atoms, 9 k-points, cell with vacuum) on 4 vCPUs (AMD EPYC).", "r²SCAN+rVV10 single point with band energies, 2 runs (cell with vacuum): 56 s (32 atoms, 25 k-points, bands at 22 k-points) and 3.4 min (64 atoms, 15 k-points, bands at 18 k-points) on 16 vCPUs (AMD EPYC).", "r²SCAN+rVV10 single point with band energies, 2 runs (8 atoms, bands at 1 k-point): 13 s (75 k-points) and 17 s (5×5×5 k-mesh) on 4 vCPUs (AMD EPYC).", "HSE06 single point with band energies (8 atoms, 75 k-points, bands at 2 k-points): 45 s on 16 vCPUs (AMD EPYC).", "HSE06 single point (24 atoms, 9 k-points, cell with vacuum): 7.1 min on 16 vCPUs (AMD EPYC).", "HSE06 single point (48 atoms, 6 k-points, cell with vacuum): 46 min on 32 vCPUs (AMD EPYC).", "Together these used 33 vCPU-hours.", "These runs were for 3 cuts of its faces together."]}}